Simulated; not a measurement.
{"formula": "BaPd5Si2", "space_group": "Immm", "property": "plasma frequency and Fermi velocity", "method": {"name": "r²SCAN", "program": "The DFT code and BoltzTraP2 26.3.1", "known_error": "In our tests on 28 metals, its plasma frequencies missed the measured ones by 13% in the median and were mostly too high, most of all in the magnets Fe and FeSn, at 1.7 and 2.6 times the measured."}, "notes": ["BoltzTraP2 interpolated the bands from 4847 irreducible k-points. The sums over the Fermi surface are at 300 K, without spin–orbit coupling. The plasma frequency is Drude's, unscreened. All electrons are taken to have one mean free path λ, which isn't calculated. Correlations that make electrons heavier are left out."], "values": {"plasma_frequency_eV": 4.03, "rms_fermi_velocity_1e5_m_per_s": 5.17, "resistivity_times_mean_free_path_1e-16_ohm_m2": 16.6, "lowest_plasma_frequency_eV": 3.34, "highest_plasma_frequency_eV": 5.02, "resistivity_times_mean_free_path_along_best_axis_1e-16_ohm_m2": 12.0, "resistivity_times_mean_free_path_along_worst_axis_1e-16_ohm_m2": 21.0}, "structure": {"cell": {"a": 3.962, "b": 7.029, "c": 10.369}, "sites": [["Ba", "2a", 0, 0, 0], ["Pd", "2d", 0.5, 0, 0.5], ["Pd", "8l", 0, 0.1932, 0.3372], ["Si", "4j", 0.5, 0, 0.2708]], "relaxed_in": "r²SCAN", "starting_structure": "a calculated one from the Alexandria database"}, "ground_state": {"method": "r²SCAN", "program": "dft", "energy_above_hull_meV_per_atom": 4, "magnetic_order": "none"}, "notes_on_the_results": {"notes": ["The plasma frequency is 5.02 eV along b, 3.53 along a and 3.34 along c, with a root mean square of 4.03. On their own k-mesh, these sums have 0.42 states per eV and atom at the Fermi level.", "The resistivity times λ is 12.0 × 10⁻¹⁶ Ω m² along b, 20.2 along c and 21.0 along a, with a harmonic mean of 16.6."]}, "run_times": {"this_property": ["r²SCAN single point with band energies (8 atoms, 320 k-points, bands at 98 k-points): 23 s on 4 vCPUs (AMD EPYC).", "r²SCAN single point with band energies, 12 runs (8 atoms, 320 k-points): from 12 s (bands at 320 k-points) to 23 s (bands at 1,212 k-points) on 16 vCPUs (AMD EPYC), summing to 3.5 min.", "BoltzTraP2, band interpolation and Boltzmann transport, 4 runs (8 atoms, 4 bands): from 5 s (98 irreducible k-points) to 26 s (1,794 irreducible k-points) on 4 vCPUs (Intel Xeon), summing to 46 s.", "BoltzTraP2, band interpolation and Boltzmann transport (8 atoms, 4 bands, 4,847 irreducible k-points): 71 s on 32 vCPUs (AMD EPYC).", "Together these used 98 vCPU-minutes."]}}